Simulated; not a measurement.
{"formula": "RbTl2YI6", "space_group": "R3", "property": "relaxed structure and formation energy", "method": {"name": "r²SCAN+rVV10", "program": "our DFT code"}, "notes": ["A learned potential took the relaxation's first steps, and DFT finished it. No distortion of lower symmetry was looked for, except any that an order of spins or orbitals brings, so the crystal may be unstable against one.", "The values with spin–orbit coupling rest on a further run, with no atom moved. All the others leave it out. In our tests on six compounds, our DFT code and VASP differed by 0.01 eV per atom on average in the coupling's effect on the formation energy.", "The hull is built from a list of measured and predicted phases of these elements, in the same method. Most of those were relaxed by a learned potential and then loosely by DFT, which in a few left the potential's cell as it was.", "In our tests the cohesive energies of 22 transition metals missed by 0.4 eV per atom on average, and a compound carries its elements' errors in proportion.", "Without spin–orbit coupling, which lowers free atoms of Tl, Pb, Bi and Po, the cohesive energy is too high.", "A label such as Tl1 counts that element's sites, in the structure's order.", "The formation energy is relative to bcc Rb, hcp Tl, hcp Y (ferromagnetic in r²SCAN+rVV10, unlike the real metal; the moments lower that metal by about 40 meV per Y atom) and solid I₂.", "Our list of phases has no other structure of this formula, so none was compared.", "The gap of a halide in r²SCAN+rVV10 is typically 25 to 35% too narrow, by our tests.", "With spin–orbit coupling a gap in r²SCAN+rVV10 is usually too narrow, so it needn't be nearer the real one than the gap without."], "structure": {"cell": {"a": 8.65, "c": 21.515}, "sites": [["Rb", "3a", 0, 0, 0], ["Tl", "3a", 0, 0, 0.1985], ["Tl", "3a", 0, 0, 0.7198], ["Y", "3a", 0, 0, 0.5148], ["I", "9b", 0.0624, 0.3605, 0.1032], ["I", "9b", 0.0621, 0.6796, 0.2684]], "relaxed_in": "r²SCAN+rVV10", "before_relaxation": {"source": "a calculated one from the Alexandria database", "space_group": "R3", "cell": {"a": 8.704, "c": 22.935}, "sites": [["Rb", "3a", 0, 0, 0], ["Tl", "3a", 0, 0, 0.1936], ["Tl", "3a", 0, 0, 0.7064], ["Y", "3a", 0, 0, 0.5108], ["I", "9b", 0.0558, 0.3625, 0.1042], ["I", "9b", 0.0597, 0.6745, 0.2601]]}}, "values": {"formation_energy_eV_per_atom": -1.246, "energy_above_hull_meV_per_atom": 53, "cohesive_energy_eV_per_atom": 3.11, "band_gap_eV": 3.32, "gap_is_direct": false, "least_direct_gap_eV": 3.36, "density_g_per_cm3": 4.8, "volume_Å3_per_atom": 46.48, "magnetic_order": "none", "formation_energy_with_spin_orbit_eV_per_atom": -1.201, "band_gap_with_spin_orbit_eV": 3.06, "least_direct_gap_with_spin_orbit_eV": 3.08, "dimensions_of_bonding": 3, "is_polar": true, "nearest_neighbours_Å": {"Y–I": 3.02, "Tl–I": 3.42, "Rb–I": 3.52}, "neighbours": {"Rb": "6 I (3 at 3.52 and 3 at 3.64 Å) [RbI₆ octahedron, angles 81 to 105°]", "Tl1": "6 I (3 at 3.42 and 3 at 3.54 Å) [TlI₆ octahedron, angles 73 to 102°]", "Tl2": "6 I (3 at 3.48 and 3 at 3.50 Å) [TlI₆ octahedron, angles 73 to 111°]", "Y": "6 I (3 at 3.02 and 3 at 3.05 Å) [YI₆ octahedron, angles 86 to 96°]", "I1": "1 Y at 3.02 Å, 2 Tl at 3.48 and 3.54 Å and 1 Rb at 3.64 Å", "I2": "1 Y at 3.05 Å, 2 Tl at 3.42 and 3.50 Å and 1 Rb at 3.52 Å"}, "lowest_mixture_of_other_formulas": [{"formula": "Tl2YI5", "space_group": "Pnma", "share_of_atoms": 0.533, "formation_energy_eV_per_atom": -1.189, "structure_is_from": "Alexandria"}, {"formula": "Rb3YI6", "space_group": "P4_2/m", "share_of_atoms": 0.333, "formation_energy_eV_per_atom": -1.706, "structure_is_by_analogy": true}, {"formula": "TlI", "space_group": "Cmcm", "share_of_atoms": 0.133, "formation_energy_eV_per_atom": -0.724, "structure_is_from": "the Materials Project"}], "energy_above_that_mixture_meV_per_atom": 53}, "notes_on_the_results": {"notes": ["Through its 6 I, Tl1 shares edges with 3 Y, and corners with 6 Tl (Tl–I–Tl 114 to 136°). Through its 6 I, Tl2 shares a face with 1 Y, and corners with 6 Tl (Tl–I–Tl 114 to 136°) and 3 Y. Through its 6 I, Y shares a face with 1 Tl, edges with 3 Tl, and corners with 3 Tl. That count leaves out Rb.", "No moments survive from a start with parallel spins.", "The band gap is indirect, from Γ to the zone-boundary point k = (0.5, 0, 0.5). The least direct gap lies at a point near k = (0, 0, 0.2). Here k is in the reciprocal axes of the conventional cell."], "on_the_method": {"known_error": "On compounds with a large volume per atom in our tests, it missed measured formation enthalpies by 0.06 eV per atom and volumes by 1.7% on average. Its competing phases and elements may have used any of our builds. Put on one zero, their energies agreed within 0.13 meV per atom in nine of ten, but about one magnetic run in fifty ended in another state."}}, "run_times": {"relaxation_and_ground_state": ["The learned potential PET-MAD, first guess at the structure, which DFT may not use (10 atoms): 10 s on 4 vCPUs (AMD EPYC).", "Our DFT code, r²SCAN+rVV10 single point, 2 runs (10 atoms): 11 s (16 k-points) and 48 s (25 k-points, spin-polarised) on 4 vCPUs (Intel Xeon).", "Our DFT code, r²SCAN+rVV10 relaxation, 2 runs (10 atoms): 8 s (25 k-points, 7 steps) and 11 s (98 k-points, 2 steps) on 16 vCPUs.", "Our DFT code, r²SCAN+rVV10 single point with band energies (10 atoms, 3×3×3 k-mesh, bands at 44 k-points): 12 s on 16 vCPUs (Intel Xeon).", "Our DFT code, r²SCAN+rVV10 single point with band energies, 2 runs (10 atoms, 3×3×3 k-mesh): 20 s (bands at 7 k-points) and 30 s (bands at 25 k-points) on 4 vCPUs (Intel Xeon).", "Our DFT code, r²SCAN+rVV10+SOC single point with band energies, 2 runs (10 atoms, 16 k-points): 19 s (with a search for the band edges over many further k-points) and 24 s (bands at 10 k-points) on 16 vCPUs (Intel Xeon).", "Together these used 28 vCPU-minutes."]}}